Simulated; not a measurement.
{"formula": "C17H12F3NO2", "space_group": "P-1", "property": "band gap", "method": {"name": "HSE06, without phonons or spin–orbit coupling, but for the values that name the coupling", "program": "dft", "known_error": ""}, "notes": ["Coordinates of k are in the reciprocal axes of the conventional cell."], "structure": {"cell": {"a": 7.836, "b": 7.848, "c": 11.62, "alpha": 108.94, "beta": 95.84, "gamma": 90.01}, "sites": [["C", "2i", 0.0049, 0.0273, 0.355], ["C", "2i", 0.1152, 0.1353, 0.699], ["C", "2i", 0.1468, 0.6952, 0.8352], ["C", "2i", 0.2181, 0.517, 0.4669], ["C", "2i", 0.2574, 0.7603, 0.0855], ["C", "2i", 0.2668, 0.5508, 0.5908], ["C", "2i", 0.2813, 0.6261, 0.4064], ["C", "2i", 0.3274, 0.2081, 0.0519], ["C", "2i", 0.3252, 0.7297, 0.874], ["C", "2i", 0.3543, 0.23, 0.8481], ["C", "2i", 0.389, 0.2315, 0.1719], ["C", "2i", 0.3792, 0.696, 0.6564], ["C", "2i", 0.395, 0.7695, 0.4708], ["C", "2i", 0.3867, 0.7561, 0.9966], ["C", "2i", 0.4371, 0.2188, 0.9669], ["C", "2i", 0.4437, 0.804, 0.5946], ["C", "2i", 0.4375, 0.732, 0.7869], ["H", "2i", 0.0638, 0.8538, 0.5975], ["H", "2i", 0.0471, 0.2602, 0.7341], ["H", "2i", 0.0686, 0.0558, 0.284], ["H", "2i", 0.1028, 0.0002, 0.4201], ["H", "2i", 0.1314, 0.404, 0.4164], ["H", "2i", 0.1988, 0.152, 0.6334], ["H", "2i", 0.1907, 0.189, 0.0244], ["H", "2i", 0.222, 0.4615, 0.6362], ["H", "2i", 0.2447, 0.5965, 0.3093], ["H", "2i", 0.2989, 0.231, 0.2365], ["H", "2i", 0.4482, 0.852, 0.4234], ["H", "2i", 0.4674, 0.0848, 0.3553], ["O", "2i", 0.2227, 0.1112, 0.8021], ["O", "2i", 0.3946, 0.3425, 0.804], ["N", "2i", 0.0025, 0.6627, 0.8031], ["F", "2i", 0.1199, 0.8564, 0.0677], ["F", "2i", 0.1971, 0.5945, 0.0739], ["F", "2i", 0.3201, 0.8389, 0.2029]], "relaxed_in": "r²SCAN+rVV10", "starting_structure": "a measured one from the Crystallography Open Database"}, "values": {"band_gap_eV": 3.85, "gap_type": "indirect, but nearly direct", "valence_top_at": "zone-boundary point k = (0.5, 0.5, −0.5)", "conduction_bottom_at": "zone-boundary point k = (0.5, 0, 0)", "least_direct_gap_eV": 3.88, "least_direct_gap_at": "zone-boundary point k = (0.5, 0, 0)", "band_gap_with_spin_orbit_eV": 3.85}, "ground_state": {"method": "r²SCAN+rVV10", "program": "dft", "energy_above_hull_meV_per_atom": 285, "band_gap_eV": 3.16, "magnetic_order": "none"}, "notes_on_the_results": {"notes": ["Spin–orbit coupling doesn't change the gap in r²SCAN on this structure, and so is taken not to change HSE06's.", "The remaining notes are on the crystal's structure and ground state.", "Its volume ends 10% smaller than in the measured structure from which it began. The calculation leaves out thermal and zero-point expansion."]}, "run_times": {"this_property": ["HSE06 single point with band energies (70 atoms, 12 k-points, bands at 7 k-points): 49 s on 32 vCPUs (Intel Xeon).", "r²SCAN single point, 2 runs (70 atoms): 13 s (18 k-points) and 35 s (72 k-points) on 16 vCPUs (Intel Xeon).", "r²SCAN single point with band energies, 2 runs (70 atoms, 18 k-points): 35 s (bands at 30 k-points) and 50 s (bands at 96 k-points) on 16 vCPUs (Intel Xeon).", "r²SCAN+SOC single point with band energies (70 atoms, 18 k-points, with a search for the band edges over many further k-points): 56 s on 16 vCPUs (Intel Xeon).", "Together these used 77 vCPU-minutes.", "Of these, the runs added for a study of the band edges with spin–orbit coupling (methods run: r²SCAN, r²SCAN+SOC) used 50 vCPU-minutes.", "A calculation may also rest on runs that weren't added for it."]}}